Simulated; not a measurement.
{"material": "amorphous SiO₂/largely crystalline HfO₂ with an oxide layer of 75% Y and 25% Li", "family": "dipole layers between amorphous silica and largely crystalline hafnia", "design": {"dopant": "Li", "codopant": "Y", "share": 75}, "added_cations_1e14_per_cm2": {"Li": 1.81, "Y": 5.44}, "method": "Learned potentials made this structure. NEP89 quenched the two films, and PET-MAD relaxed them, and then, with every mass set to 25 u, melted the middle of the stack at 5000 K, held it at 3200 K for 4.5 ps, cooled it to 1400 K in 9 ps and then to 100 K, and relaxed it. r²SCAN at 500 eV (PAW, Γ point, dipole correction) then relaxed it for up to 12 steps, towards 0.12 eV/Å. Atoms tagged 0 stayed where the potentials put them, and those tagged 2 moved as one body. The undoped stacks' and crystalline oxides' values were calculated beforehand in the DFT code, with the same PAW files. A threshold shift is the vacuum step of a blank, which is the same stack with a layer of HfO₂, less this stack's.", "check_against_measurements": "This method missed its check: for six elements, differences between mean shifts were 0.32 V off, where 0.25 was allowed and predicting no change gives 0.44. That supports a large change's direction, and not its size. The other quantities are unchecked. No measured shift was compared for Li. Measured with Y alone, in other stacks: −0.14 V for 0.1 nm of its oxide, and −0.22 V for 0.7 nm (Zheng et al., IEEE Transactions on Electron Devices, 2022).", "limits": "There is no silicon channel, gate metal or fixed charge, and the layer was put at the interface by hand. The potentials have no explicit long-range electrostatics. PET-MAD's energies favour large dipoles more than r²SCAN's do, so it probably exaggerates differences between layers. The slab's free faces can set its gap. The melt's height is fixed by an assumed volume for each oxide, which the added thickness mostly repeats.", "note": "This is one small glass. Its step scatters from glass to glass by 0.6 to 1.2 V, depending on the layer, so only the mean of many is a prediction. A state's shares are as the DFT code divides it among the atoms, and another division would give other shares.", "zero_of_the_shifts": "The blank only adds HfO₂ to HfO₂, which should shift nothing, yet its vacuum step lies 0.26 ± 0.05 V from that of the stack with no layer, for an unknown cause. So the zero of these shifts is unsure by about that much, and those from the blank were mostly more negative than the measured ones.", "threshold_shift_of_all_cells_V": {"mean": -0.529, "standard_error": 0.073, "cells": 128, "mean_from_the_stack_with_no_layer": -0.265}, "r2SCAN": {"vacuum_step_hafnia_less_silica_eV": -2.293, "slab_gap_eV": 3.969, "highest_filled_state_shares": {"Si": 0.04, "O": 0.95, "Hf": 0.01, "Li": 0.0, "Y": 0.01}, "lowest_empty_state_shares": {"Si": 0.0, "O": 0.39, "Hf": 0.6, "Li": 0.0, "Y": 0.0}, "threshold_shift_V": 0.51, "largest_force_left_eV_per_angstrom": 0.06, "dopants": {"Li": {"effective_coordination_number": 3.82, "oxygen_bond_angstrom": 1.921, "share_of_its_oxygens_on_Si": 0.12, "share_of_its_oxygens_on_Hf": 1.0}, "Y": {"effective_coordination_number": 5.11, "oxygen_bond_angstrom": 2.272, "share_of_its_oxygens_on_Si": 0.48, "share_of_its_oxygens_on_Hf": 0.52}}, "Si_O_Si_bridges": 39, "oxygens_on_one_Si": 18, "O_O_bonds": 0}, "structure_from_the_learned_potentials": {"cell_angstrom": [10.5, 10.5, 29.0], "elements": "Si Si Si O O Si O Si O O O O O Si O Si O Si O O O Si O O Si O O O O O Si Si Si O Si Si O Si O O O O Si O Si O O O O O Si Si O O O Si Si O O O Si O O Si O O O O O O O O O O Hf O Hf Hf Hf O O Hf O O O O O O Hf Hf O Hf Hf O O Hf Hf O O Hf Hf Hf O O O Hf O Hf O Hf Hf O O O O O Hf O O Hf O O O O O O O O O O Hf O O O O O Hf O O Hf O O O Hf Li Y O O O Y O O O Y O Li O O Y O Y Y", "tags": "011111111000010101011101111100100011001111100111110000000001000010010111211122221121122112212122121221212111221211121122111121211211222121222221111111111111111111", "positions_angstrom": [[6.223, 4.49, 6.645], [5.638, 4.522, 9.634], [7.134, 2.318, 11.425], [2.251, 1.034, 15.136], [3.286, 1.35, 17.862], [2.522, 5.276, 10.28], [1.162, 4.697, 9.538], [0.88, 10.026, 18.82], [3.626, 1.867, 13.094], [4.187, 0.811, 5.994], [7.568, 8.087, 6.096], [6.368, 3.982, 8.173], [7.666, 4.291, 5.897], [5.083, 6.268, 13.692], [9.73, 7.758, 7.577], [4.638, 0.943, 12.176], [4.166, 2.169, 8.188], [9.426, 9.312, 14.377], [9.373, 4.705, 7.831], [9.401, 8.49, 17.83], [4.489, 9.894, 12.68], [3.432, 8.661, 12.556], [4.89, 8.663, 6.449], [2.438, 8.682, 13.807], [9.424, 7.343, 11.86], [6.182, 3.356, 10.601], [8.257, 7.26, 10.733], [6.53, 9.099, 10.562], [3.679, 10.112, 8.288], [10.27, 10.38, 7.305], [7.234, 10.282, 9.607], [9.988, 9.17, 8.318], [6.169, 7.696, 6.905], [6.127, 0.39, 8.47], [6.812, 7.516, 10.052], [3.516, 2.025, 14.74], [9.416, 6.224, 5.547], [9.2, 7.764, 6.042], [9.563, 3.326, 10.044], [3.233, 3.54, 15.322], [4.144, 7.17, 12.676], [0.295, 7.536, 11.011], [1.573, 8.121, 10.188], [8.571, 9.499, 8.996], [10.389, 3.931, 8.844], [6.124, 6.019, 10.18], [7.688, 1.083, 10.479], [8.194, 3.195, 12.29], [2.487, 6.837, 9.778], [4.493, 6.227, 15.272], [9.216, 4.729, 6.201], [3.746, 9.859, 6.668], [6.428, 7.874, 8.528], [5.076, 3.48, 6.039], [2.205, 9.547, 6.127], [0.645, 10.102, 5.971], [0.906, 2.618, 6.302], [0.977, 9.071, 8.939], [0.717, 1.18, 5.499], [3.971, 4.654, 9.774], [3.995, 2.358, 6.568], [5.842, 6.102, 6.606], [2.51, 2.918, 6.176], [4.596, 0.791, 8.951], [4.368, 0.96, 10.552], [0.59, 2.769, 7.922], [10.373, 3.712, 5.625], [2.57, 8.924, 11.195], [10.183, 8.895, 5.276], [6.532, 6.984, 13.876], [6.124, 1.523, 12.456], [2.08, 4.991, 11.852], [9.768, 4.734, 21.902], [4.474, 0.785, 20.108], [7.976, 4.854, 17.998], [0.992, 3.102, 19.376], [1.019, 0.599, 22.195], [6.268, 8.508, 23.292], [2.764, 3.261, 23.294], [6.268, 9.982, 21.902], [7.855, 3.467, 19.637], [9.669, 7.368, 19.571], [6.267, 2.009, 21.709], [5.45, 4.773, 13.267], [9.33, 3.244, 17.584], [4.516, 1.965, 23.667], [1.018, 1.97, 23.667], [6.108, 0.939, 18.047], [6.132, 2.313, 19.577], [9.768, 3.263, 23.294], [2.769, 9.984, 21.908], [8.031, 10.06, 18.332], [6.265, 3.26, 23.293], [4.458, 3.428, 19.346], [1.018, 7.218, 23.667], [9.771, 8.512, 23.296], [2.2, 9.602, 15.52], [2.768, 2.012, 21.708], [9.347, 8.557, 12.923], [4.518, 0.598, 22.193], [4.515, 5.846, 22.187], [6.696, 1.965, 16.193], [6.271, 7.258, 21.705], [4.555, 6.259, 20.11], [8.014, 1.965, 23.665], [9.606, 2.354, 19.38], [1.792, 9.728, 17.538], [2.829, 2.233, 19.542], [8.019, 7.215, 23.661], [1.017, 5.851, 22.191], [4.43, 10.193, 17.9], [1.014, 4.412, 23.72], [7.955, 0.914, 19.934], [10.041, 0.44, 18.548], [3.96, 8.652, 19.167], [4.516, 4.406, 23.715], [9.747, 7.114, 16.251], [0.955, 6.104, 20.11], [9.774, 2.014, 21.71], [2.768, 8.51, 23.294], [8.087, 5.879, 16.036], [7.964, 8.608, 19.893], [8.311, 8.521, 15.317], [6.328, 8.879, 17.92], [8.016, 4.407, 23.716], [7.892, 6.082, 19.849], [9.77, 9.984, 21.907], [4.942, 1.543, 15.386], [1.559, 0.505, 19.971], [6.267, 4.732, 21.902], [2.743, 7.003, 19.541], [2.73, 5.755, 18.03], [4.519, 7.213, 23.66], [2.766, 7.261, 21.707], [9.778, 7.264, 21.708], [6.364, 3.523, 17.443], [8.017, 5.846, 22.189], [9.77, 5.97, 18.048], [2.765, 4.734, 21.905], [8.018, 0.596, 22.194], [4.52, 9.655, 23.719], [8.016, 9.656, 23.719], [1.02, 9.66, 23.724], [6.247, 7.415, 19.52], [0.931, 4.906, 18.547], [10.346, 4.006, 11.858], [0.737, 6.132, 15.49], [6.16, 6.187, 17.843], [8.192, 0.724, 16.616], [6.344, 7.614, 15.968], [0.914, 8.584, 19.612], [7.871, 3.066, 15.064], [0.389, 3.517, 13.96], [9.838, 2.149, 15.359], [9.514, 0.388, 14.213], [3.053, 9.853, 20.199], [0.239, 8.843, 15.303], [9.395, 5.884, 12.61], [1.968, 5.006, 14.198], [4.12, 9.267, 16.178], [7.593, 4.85, 13.746], [4.392, 4.78, 17.136]]}, "structure_after_r2SCAN": {"cell_angstrom": [10.5, 10.5, 29.0], "elements": "Si Si Si O O Si O Si O O O O O Si O Si O Si O O O Si O O Si O O O O O Si Si Si O Si Si O Si O O O O Si O Si O O O O O Si Si O O O Si Si O O O Si O O Si O O O O O O O O O O Hf O Hf Hf Hf O O Hf O O O O O O Hf Hf O Hf Hf O O Hf Hf O O Hf Hf Hf O O O Hf O Hf O Hf Hf O O O O O Hf O O Hf O O O O O O O O O O Hf O O O O O Hf O O Hf O O O Hf Li Y O O O Y O O O Y O Li O O Y O Y Y", "tags": "011111111000010101011101111100100011001111100111110000000001000010010111211122221121122112212122121221212111221211121122111121211211222121222221111111111111111111", "positions_angstrom": [[6.223, 4.49, 6.645], [5.663, 4.506, 9.628], [7.175, 2.308, 11.4], [2.149, 1.074, 14.819], [3.16, 1.511, 17.479], [2.565, 5.296, 10.226], [1.165, 4.685, 9.566], [0.791, 10.221, 18.43], [3.64, 1.983, 12.935], [4.187, 0.811, 5.994], [7.568, 8.087, 6.096], [6.368, 3.982, 8.173], [7.666, 4.291, 5.897], [5.048, 6.287, 13.353], [9.73, 7.758, 7.577], [4.662, 0.983, 12.138], [4.166, 2.169, 8.188], [9.28, 9.49, 14.024], [9.373, 4.705, 7.831], [9.314, 8.664, 17.448], [4.428, 9.946, 12.665], [3.444, 8.675, 12.367], [4.89, 8.663, 6.449], [2.401, 8.514, 13.575], [9.459, 7.368, 11.69], [6.192, 3.322, 10.584], [8.343, 7.215, 10.532], [6.563, 9.065, 10.575], [3.679, 10.112, 8.288], [10.27, 10.38, 7.305], [7.234, 10.265, 9.601], [9.988, 9.17, 8.318], [6.169, 7.696, 6.905], [6.127, 0.39, 8.47], [6.834, 7.496, 10.024], [3.428, 2.089, 14.564], [9.416, 6.224, 5.547], [9.2, 7.764, 6.042], [9.568, 3.317, 10.032], [3.214, 3.602, 15.162], [4.191, 7.217, 12.307], [0.395, 7.489, 10.961], [1.624, 8.114, 10.1], [8.571, 9.499, 8.996], [10.389, 3.931, 8.844], [6.161, 5.995, 10.19], [7.697, 1.058, 10.476], [8.248, 3.203, 12.219], [2.527, 6.834, 9.663], [4.355, 6.296, 14.886], [9.216, 4.729, 6.201], [3.746, 9.859, 6.668], [6.428, 7.874, 8.528], [5.076, 3.48, 6.039], [2.205, 9.547, 6.127], [0.645, 10.102, 5.971], [0.906, 2.618, 6.302], [0.977, 9.071, 8.939], [0.717, 1.18, 5.499], [3.997, 4.647, 9.738], [3.995, 2.358, 6.568], [5.842, 6.102, 6.606], [2.51, 2.918, 6.176], [4.596, 0.791, 8.951], [4.392, 0.973, 10.536], [0.59, 2.769, 7.922], [10.373, 3.712, 5.625], [2.619, 9.003, 11.016], [10.183, 8.895, 5.276], [6.474, 7.038, 13.558], [6.166, 1.51, 12.46], [2.153, 5.079, 11.809], [9.682, 4.97, 21.485], [4.389, 1.019, 19.702], [7.912, 5.022, 17.606], [0.917, 3.319, 18.979], [0.933, 0.835, 21.778], [6.182, 8.743, 22.875], [2.678, 3.497, 22.877], [6.182, 10.217, 21.485], [7.802, 3.672, 19.276], [9.589, 7.553, 19.17], [6.181, 2.245, 21.292], [5.438, 4.783, 13.011], [9.263, 3.411, 17.212], [4.43, 2.2, 23.25], [0.932, 2.205, 23.25], [6.057, 1.09, 17.695], [6.071, 2.519, 19.162], [9.681, 3.499, 22.877], [2.683, 10.22, 21.491], [7.943, 10.23, 17.964], [6.178, 3.496, 22.876], [4.369, 3.636, 18.929], [0.932, 7.453, 23.25], [9.685, 8.748, 22.879], [2.093, 9.634, 15.164], [2.682, 2.247, 21.292], [9.267, 8.672, 12.611], [4.431, 0.833, 21.776], [4.429, 6.082, 21.77], [6.618, 2.077, 15.838], [6.185, 7.494, 21.288], [4.466, 6.479, 19.692], [7.927, 2.2, 23.248], [9.537, 2.548, 18.998], [1.694, 9.862, 17.156], [2.741, 2.443, 19.134], [7.932, 7.45, 23.244], [0.931, 6.087, 21.774], [4.355, 10.392, 17.456], [0.928, 4.647, 23.303], [7.876, 1.124, 19.542], [9.955, 0.626, 18.153], [3.873, 8.883, 18.76], [4.43, 4.642, 23.298], [9.63, 7.291, 15.879], [0.878, 6.321, 19.694], [9.688, 2.25, 21.293], [2.682, 8.746, 22.877], [8.012, 6.018, 15.669], [7.879, 8.811, 19.516], [8.164, 8.709, 14.964], [6.248, 9.05, 17.527], [7.93, 4.643, 23.299], [7.801, 6.285, 19.452], [9.684, 10.22, 21.49], [4.808, 1.497, 15.235], [1.473, 0.718, 19.561], [6.181, 4.967, 21.485], [2.657, 7.237, 19.12], [2.66, 5.979, 17.625], [4.433, 7.448, 23.244], [2.68, 7.497, 21.29], [9.692, 7.499, 21.291], [6.304, 3.638, 17.116], [7.93, 6.082, 21.772], [9.681, 6.141, 17.669], [2.678, 4.97, 21.488], [7.931, 0.832, 21.777], [4.434, 9.89, 23.302], [7.93, 9.892, 23.302], [0.934, 9.896, 23.307], [6.163, 7.608, 19.108], [0.865, 5.132, 18.119], [10.432, 4.076, 11.771], [0.699, 6.368, 15.256], [6.081, 6.354, 17.447], [8.113, 0.864, 16.24], [6.186, 7.795, 15.579], [0.798, 8.803, 19.246], [7.811, 3.23, 14.827], [0.452, 3.652, 13.856], [9.768, 2.257, 15.046], [9.364, 0.558, 13.812], [2.997, 10.1, 19.782], [0.104, 9.03, 14.934], [9.422, 5.957, 12.516], [2.016, 5.213, 14.08], [4.026, 9.313, 15.826], [7.581, 4.957, 13.496], [4.346, 4.915, 16.86]]}, "run_times": ["melt and quench of 2 cells with the learned potential PET-MAD, 64 runs (162 atoms): 1,920 to 5,790 s each on 4 vCPUs (AMD EPYC, Intel Xeon).", "r²SCAN relaxation, 128 runs (162 atoms): 92 to 1,271 s each on 16 vCPUs (AMD EPYC, Intel Xeon).", "HSE06 single point, 4 runs (162 atoms): 438 to 804 s each on 16 vCPUs (AMD EPYC, Intel Xeon)."]}